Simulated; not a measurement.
{"material": "amorphous SiO₂/largely crystalline HfO₂ with an oxide layer of 75% Ta and 25% Al", "family": "dipole layers between amorphous silica and largely crystalline hafnia", "design": {"dopant": "Al", "codopant": "Ta", "share": 75}, "added_cations_1e14_per_cm2": {"Al": 1.81, "Ta": 5.44}, "method": "Learned potentials made this structure. NEP89 quenched the two films, and PET-MAD relaxed them, and then, with every mass set to 25 u, melted the middle of the stack at 5000 K, held it at 3200 K for 4.5 ps, cooled it to 1400 K in 9 ps and then to 100 K, and relaxed it. r²SCAN at 500 eV (PAW, Γ point, dipole correction) then relaxed it for up to 12 steps, towards 0.12 eV/Å. Atoms tagged 0 stayed where the potentials put them, and those tagged 2 moved as one body. The undoped stacks' and crystalline oxides' values were calculated beforehand in the DFT code, with the same PAW files. A threshold shift is the vacuum step of a blank, which is the same stack with a layer of HfO₂, less this stack's.", "check_against_measurements": "This method missed its check: for six elements, differences between mean shifts were 0.32 V off, where 0.25 was allowed and predicting no change gives 0.44. That supports a large change's direction, and not its size. The other quantities are unchecked. Measured with Al alone, in other stacks: +40 mV for each 10¹⁴/cm² (Suarez-Segovia et al., IEEE Electron Device Letters), and +0.12 V for 0.56 nm of its oxide (Zheng et al., IEEE Transactions on Electron Devices, 2022).", "limits": "There is no silicon channel, gate metal or fixed charge, and the layer was put at the interface by hand. The potentials have no explicit long-range electrostatics. PET-MAD's energies favour large dipoles more than r²SCAN's do, so it probably exaggerates differences between layers. The slab's free faces can set its gap. The melt's height is fixed by an assumed volume for each oxide, which the added thickness mostly repeats.", "note": "This is one small glass. Its step scatters from glass to glass by 0.6 to 1.2 V, depending on the layer, so only the mean of many is a prediction. A state's shares are as the DFT code divides it among the atoms, and another division would give other shares.", "zero_of_the_shifts": "The blank only adds HfO₂ to HfO₂, which should shift nothing, yet its vacuum step lies 0.26 ± 0.05 V from that of the stack with no layer, for an unknown cause. So the zero of these shifts is unsure by about that much, and those from the blank were mostly more negative than the measured ones.", "threshold_shift_of_all_cells_V": {"mean": 0.017, "standard_error": 0.079, "cells": 126, "mean_from_the_stack_with_no_layer": 0.278}, "r2SCAN": {"vacuum_step_hafnia_less_silica_eV": -0.9, "slab_gap_eV": 3.57, "highest_filled_state_shares": {"Si": 0.0, "O": 0.95, "Hf": 0.05, "Ta": 0.0, "Al": 0.0}, "lowest_empty_state_shares": {"Si": 0.0, "O": 0.37, "Hf": 0.09, "Ta": 0.53, "Al": 0.01}, "threshold_shift_V": -0.58, "largest_force_left_eV_per_angstrom": 0.091, "dopants": {"Al": {"effective_coordination_number": 4.44, "oxygen_bond_angstrom": 1.79, "share_of_its_oxygens_on_Si": 0.0, "share_of_its_oxygens_on_Hf": 0.89}, "Ta": {"effective_coordination_number": 4.93, "oxygen_bond_angstrom": 1.944, "share_of_its_oxygens_on_Si": 0.15, "share_of_its_oxygens_on_Hf": 0.65}}, "Si_O_Si_bridges": 45, "oxygens_on_one_Si": 6, "O_O_bonds": 0}, "structure_from_the_learned_potentials": {"cell_angstrom": [10.5, 10.5, 29.0], "elements": "Si O Si O O O O O O Si O O Si O O O Si O O O Si O O O Si O O O O O Si O Si Si Si Si Si Si O O O O O Si Si O O O Si O O Si O Si Si O O Si O Si O O O O Si O O O O O Si O O Hf O O O O O O O O Hf Hf O Hf O O Hf O O O O O O O O O Hf Hf Hf Hf Hf Hf Hf O Hf O O O O O Hf Hf Hf Hf O O O Hf O O O Hf O O O Hf O O O O O Hf Hf O O O O Hf O Hf O O Ta Al O Ta O O O O Ta O O O O O Al O O Ta O Ta O O O Ta O O", "tags": "00101001100001000111111100000101000011100011011011010110011001000110111021122122111211212121211222121211122111121121221122221122221212211212122111111111111111111111111111", "positions_angstrom": [[4.132, 8.754, 5.721], [2.688, 8.373, 5.019], [9.919, 10.455, 11.973], [7.721, 10.191, 6.082], [6.82, 7.032, 15.162], [3.812, 10.216, 6.328], [1.936, 1.716, 5.839], [4.326, 2.819, 10.07], [5.873, 0.108, 10.917], [5.612, 3.394, 6.432], [0.353, 2.418, 7.929], [10.269, 0.332, 6.435], [8.254, 7.881, 8.256], [9.536, 2.754, 10.084], [8.756, 3.938, 7.691], [3.432, 5.638, 8.139], [9.342, 2.672, 8.522], [1.779, 2.591, 10.182], [8.554, 5.06, 16.152], [6.898, 2.404, 10.33], [4.446, 7.418, 11.254], [6.17, 4.909, 9.982], [6.726, 1.616, 12.896], [1.301, 7.04, 9.853], [0.407, 1.832, 6.39], [3.043, 1.366, 8.108], [9.001, 9.326, 8.239], [4.945, 4.82, 6.009], [0.233, 7.231, 5.34], [10.423, 9.273, 10.928], [9.237, 6.753, 5.779], [3.756, 7.446, 9.782], [8.638, 3.799, 6.064], [2.546, 6.866, 8.764], [3.883, 5.871, 6.584], [1.753, 7.31, 5.866], [0.659, 7.83, 11.151], [5.416, 1.407, 13.837], [3.266, 0.414, 10.476], [9.83, 2.774, 5.563], [2.514, 5.866, 5.689], [5.71, 3.415, 8.037], [0.282, 4.162, 11.654], [0.39, 2.694, 10.99], [7.04, 8.724, 5.863], [0.018, 9.105, 20.004], [8.446, 0.376, 11.402], [8.46, 1.379, 8.044], [5.789, 3.377, 9.635], [1.693, 8.231, 12.342], [4.424, 7.41, 6.609], [9.678, 5.268, 12.172], [5.634, 8.903, 5.058], [7.109, 6.075, 10.608], [7.038, 1.148, 11.369], [9.16, 6.843, 7.402], [8.917, 5.226, 5.351], [3.098, 1.82, 9.671], [7.929, 7.103, 9.629], [3.354, 1.25, 6.54], [6.888, 8.104, 7.384], [10.174, 6.759, 11.818], [7.098, 3.296, 5.767], [4.581, 2.198, 6.028], [8.854, 0.055, 7.194], [3.714, 6.518, 12.417], [4.221, 0.866, 12.868], [1.863, 7.658, 7.486], [8.167, 5.271, 11.543], [6.019, 7.059, 11.302], [4.383, 10.453, 11.54], [8.114, 7.74, 5.116], [9.062, 1.642, 23.927], [7.079, 0.164, 16.47], [7.486, 5.11, 20.27], [6.253, 1.64, 23.977], [9.063, 5.144, 23.925], [5.175, 8.041, 19.76], [1.323, 3.391, 22.165], [3.818, 8.641, 23.928], [2.622, 8.755, 20.342], [10.14, 5.17, 19.942], [8.903, 10.426, 19.882], [10.357, 10.389, 23.554], [4.209, 8.16, 14.888], [3.686, 3.329, 19.802], [3.813, 1.647, 23.923], [2.463, 5.027, 20.202], [7.69, 1.642, 22.454], [8.111, 1.7, 20.381], [3.854, 6.89, 21.968], [10.272, 3.177, 16.168], [9.069, 8.643, 23.928], [4.344, 5.415, 15.722], [4.24, 8.896, 11.954], [3.81, 5.144, 23.929], [6.252, 5.14, 23.978], [3.848, 3.398, 21.968], [4.044, 10.426, 16.621], [5.107, 6.891, 23.554], [6.755, 8.196, 18.737], [2.442, 5.142, 22.452], [9.554, 3.131, 19.82], [9.805, 7.212, 19.94], [3.5, 7.014, 19.695], [6.573, 3.392, 22.164], [10.36, 6.891, 23.549], [1.292, 6.955, 19.026], [9.997, 9.926, 13.513], [7.676, 10.045, 18.346], [3.294, 1.577, 15.853], [9.099, 3.39, 21.97], [1.512, 7.412, 16.889], [0.424, 4.874, 15.285], [7.69, 5.142, 22.454], [1.673, 10.42, 19.686], [9.102, 10.39, 21.97], [1.003, 5.142, 23.975], [8.271, 3.494, 18.317], [1.5, 2.261, 16.868], [1.003, 1.64, 23.981], [6.259, 8.643, 23.979], [6.576, 10.39, 22.162], [5.102, 3.392, 23.552], [6.441, 6.409, 17.643], [2.464, 0.196, 17.9], [6.578, 6.893, 22.167], [5.11, 10.39, 23.552], [1.326, 10.392, 22.166], [3.853, 10.388, 21.971], [5.621, 2.93, 19.636], [9.103, 6.893, 21.968], [3.484, 7.39, 17.528], [2.445, 8.642, 22.454], [2.439, 1.642, 22.455], [2.595, 1.647, 20.335], [0.887, 5.517, 17.167], [1.329, 6.893, 22.16], [0.438, 0.739, 15.937], [10.353, 3.39, 23.554], [8.025, 8.489, 20.351], [7.694, 8.642, 22.455], [1.01, 8.64, 23.977], [10.446, 1.139, 19.446], [10.418, 9.583, 15.426], [8.557, 3.304, 16.576], [8.504, 9.156, 15.868], [8.399, 6.905, 16.259], [9.695, 4.977, 13.735], [5.09, 2.851, 14.491], [1.941, 6.243, 14.694], [1.723, 8.785, 15.096], [2.76, 7.561, 13.735], [10.117, 7.098, 15.515], [3.29, 3.196, 17.818], [5.84, 3.756, 17.037], [2.151, 3.719, 15.539], [5.615, 0.242, 14.967], [1.099, 5.078, 18.922], [0.362, 8.933, 17.248], [7.885, 1.825, 16.03], [6.411, 4.427, 18.882], [0.282, 1.354, 11.902], [4.239, 3.501, 16.065], [8.745, 7.261, 18.157], [0.813, 3.308, 18.648], [5.412, 0.838, 17.503], [5.178, 7.055, 16.148], [4.731, 5.275, 19.316], [5.718, 8.831, 16.99]]}, "structure_after_r2SCAN": {"cell_angstrom": [10.5, 10.5, 29.0], "elements": "Si O Si O O O O O O Si O O Si O O O Si O O O Si O O O Si O O O O O Si O Si Si Si Si Si Si O O O O O Si Si O O O Si O O Si O Si Si O O Si O Si O O O O Si O O O O O Si O O Hf O O O O O O O O Hf Hf O Hf O O Hf O O O O O O O O O Hf Hf Hf Hf Hf Hf Hf O Hf O O O O O Hf Hf Hf Hf O O O Hf O O O Hf O O O Hf O O O O O Hf Hf O O O O Hf O Hf O O Ta Al O Ta O O O O Ta O O O O O Al O O Ta O Ta O O O Ta O O", "tags": "00101001100001000111111100000101000011100011011011010110011001000110111021122122111211212121211222121211122111121121221122221122221212211212122111111111111111111111111111", "positions_angstrom": [[4.132, 8.754, 5.721], [2.688, 8.373, 5.019], [9.884, 10.485, 11.884], [7.721, 10.191, 6.082], [6.756, 7.177, 15.075], [3.812, 10.216, 6.328], [1.936, 1.716, 5.839], [4.308, 2.844, 10.063], [5.84, 0.173, 10.867], [5.612, 3.394, 6.432], [0.353, 2.418, 7.929], [10.269, 0.332, 6.435], [8.254, 7.881, 8.256], [9.535, 2.795, 10.075], [8.756, 3.938, 7.691], [3.432, 5.638, 8.139], [9.342, 2.672, 8.522], [1.77, 2.652, 10.165], [8.512, 5.239, 16.09], [6.896, 2.461, 10.297], [4.429, 7.462, 11.238], [6.114, 4.953, 9.973], [6.695, 1.689, 12.843], [1.295, 7.04, 9.836], [0.407, 1.832, 6.39], [3.043, 1.366, 8.108], [9.001, 9.326, 8.239], [4.945, 4.82, 6.009], [0.233, 7.231, 5.34], [10.369, 9.297, 10.84], [9.237, 6.753, 5.779], [3.752, 7.479, 9.758], [8.638, 3.799, 6.064], [2.546, 6.866, 8.764], [3.883, 5.871, 6.584], [1.753, 7.31, 5.866], [0.627, 7.869, 11.096], [5.365, 1.53, 13.764], [3.22, 0.441, 10.451], [9.83, 2.774, 5.563], [2.514, 5.866, 5.689], [5.71, 3.415, 8.037], [0.258, 4.192, 11.666], [0.385, 2.734, 10.981], [7.04, 8.724, 5.863], [-0.068, 9.316, 19.926], [8.415, 0.424, 11.332], [8.46, 1.379, 8.044], [5.765, 3.415, 9.629], [1.67, 8.335, 12.252], [4.424, 7.41, 6.609], [9.646, 5.314, 12.141], [5.634, 8.903, 5.058], [7.075, 6.102, 10.598], [7.014, 1.201, 11.326], [9.16, 6.843, 7.402], [8.917, 5.226, 5.351], [3.076, 1.853, 9.659], [7.91, 7.118, 9.624], [3.354, 1.25, 6.54], [6.888, 8.104, 7.384], [10.152, 6.799, 11.778], [7.098, 3.296, 5.767], [4.581, 2.198, 6.028], [8.854, 0.055, 7.194], [3.666, 6.581, 12.386], [4.185, 0.959, 12.798], [1.863, 7.658, 7.486], [8.145, 5.288, 11.5], [6.0, 7.096, 11.299], [4.357, 10.509, 11.5], [8.114, 7.74, 5.116], [8.967, 1.87, 23.825], [7.026, 0.338, 16.383], [7.374, 5.348, 20.161], [6.158, 1.868, 23.875], [8.968, 5.373, 23.823], [5.095, 8.241, 19.644], [1.228, 3.619, 22.064], [3.723, 8.869, 23.826], [2.543, 8.971, 20.233], [10.049, 5.385, 19.852], [8.816, 10.644, 19.78], [10.262, 10.617, 23.452], [4.16, 8.306, 14.782], [3.579, 3.541, 19.706], [3.718, 1.875, 23.821], [2.372, 5.255, 20.118], [7.595, 1.87, 22.352], [8.038, 1.918, 20.28], [3.759, 7.118, 21.866], [10.199, 3.319, 16.155], [8.974, 8.871, 23.826], [4.276, 5.569, 15.616], [4.234, 8.952, 11.912], [3.715, 5.373, 23.827], [6.157, 5.368, 23.876], [3.753, 3.626, 21.866], [3.988, 10.584, 16.555], [5.012, 7.119, 23.452], [6.676, 8.382, 18.633], [2.347, 5.371, 22.35], [9.48, 3.345, 19.725], [9.716, 7.427, 19.852], [3.416, 7.231, 19.598], [6.478, 3.62, 22.063], [10.265, 7.12, 23.448], [1.204, 7.167, 18.931], [9.931, 9.958, 13.413], [7.602, 10.236, 18.248], [3.239, 1.735, 15.775], [9.004, 3.618, 21.869], [1.434, 7.593, 16.812], [0.359, 5.003, 15.247], [7.595, 5.37, 22.352], [1.584, 10.628, 19.595], [9.007, 10.618, 21.868], [0.908, 5.37, 23.873], [8.19, 3.71, 18.24], [1.44, 2.401, 16.818], [0.908, 1.868, 23.879], [6.164, 8.871, 23.878], [6.481, 10.619, 22.06], [5.007, 3.62, 23.45], [6.361, 6.587, 17.556], [2.38, 0.414, 17.816], [6.483, 7.121, 22.065], [5.015, 10.618, 23.45], [1.231, 10.62, 22.064], [3.758, 10.616, 21.869], [5.516, 3.139, 19.556], [9.008, 7.121, 21.866], [3.415, 7.598, 17.419], [2.35, 8.871, 22.352], [2.344, 1.87, 22.353], [2.484, 1.866, 20.238], [0.838, 5.688, 17.097], [1.234, 7.121, 22.058], [0.388, 0.904, 15.788], [10.258, 3.618, 23.452], [7.932, 8.702, 20.247], [7.6, 8.87, 22.353], [0.914, 8.868, 23.875], [10.351, 1.338, 19.281], [10.364, 9.738, 15.332], [8.479, 3.488, 16.508], [8.44, 9.323, 15.776], [8.345, 7.09, 16.163], [9.608, 5.069, 13.706], [5.025, 2.982, 14.393], [1.86, 6.369, 14.621], [1.674, 8.931, 15.018], [2.704, 7.668, 13.674], [10.07, 7.265, 15.432], [3.238, 3.344, 17.718], [5.763, 3.921, 16.945], [2.072, 3.855, 15.478], [5.548, 0.384, 14.908], [1.015, 5.291, 18.853], [0.289, 9.119, 17.162], [7.8, 2.015, 15.954], [6.307, 4.627, 18.786], [0.274, 1.366, 11.843], [4.162, 3.648, 15.966], [8.667, 7.452, 18.061], [0.776, 3.523, 18.6], [5.351, 0.984, 17.436], [5.112, 7.205, 16.054], [4.618, 5.472, 19.182], [5.661, 8.994, 16.883]]}, "run_times": ["melt and quench of 2 cells with the learned potential PET-MAD, 64 runs (170 atoms): 2,696 to 5,265 s each on 4 vCPUs (AMD EPYC, Intel Xeon).", "r²SCAN relaxation, 128 runs (170 atoms): 122 to 1,030 s each on 16 vCPUs (AMD EPYC, Intel Xeon).", "HSE06 single point, 4 runs (170 atoms): 577 to 1,175 s each on 16 vCPUs (Intel Xeon)."]}